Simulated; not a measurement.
{"formula": "AuSc6O12", "space_group": "R-3", "property": "magnetic ground state among collinear orders", "method": {"name": "r²SCAN", "program": "dft", "known_error": "On oxides and halides that come out as metals without a U in our tests, it told rightly whether a magnet has a net moment or is an antiferromagnet in 25 of 44, and gave moments to 32 of 38 that have no magnetic order. Its competing phases and elements may have used any of our builds. Put on one zero, their energies agreed within 0.13 meV per atom in nine of ten, but about one magnetic run in fifty ended in another state."}, "notes": ["The moments are spins alone, and a site's is that within a sphere whose radius is about 0.4 of its atom's shortest bond.", "A label such as O1 counts that element's sites, in the structure's order.", "The values with spin–orbit coupling rest on a further run, with no atom moved and the spins started along c. All the others leave it out.", "Without a U, r²SCAN can turn an insulating oxide or halide with moments into a metal.", "r²SCAN can give a metal moments that are too large, or that the real one lacks, and can choose the wrong order."], "caution": "Some of these results are doubtful; see the notes after them.", "values": {"magnetic_order": "ferromagnetic", "kind_of_order_is_decided_in_this_method": true, "net_moment_μB_per_formula_unit": 1.0, "magnetisation_T": 0.054, "site_moments_μB": {"O1": 0.14}, "spin_polarisation_at_fermi_level_percent": -99, "whole_band_gap_of_the_insulating_spin_eV": 2.57, "with_spin_orbit": {"net_spin_moment_μB_per_formula_unit": 0.98}, "without_it_on_the_same_k_points": {"net_spin_moment_μB_per_formula_unit": 1.0}, "list_of_orders": [{"order": "parallel spins", "energy_meV_per_magnetic_atom": 0}, {"order": "no moments", "energy_meV_per_magnetic_atom": 8.4}]}, "structure": {"cell": {"a": 9.257, "c": 8.688}, "sites": [["Au", "3a", 0, 0, 0], ["Sc", "18f", 0.0434, 0.2557, 0.6466], ["O", "18f", 0.0317, 0.2176, 0.3966], ["O", "18f", 0.0406, 0.2046, 0.8884]], "relaxed_in": "r²SCAN", "starting_structure": "a calculated one from the Alexandria database"}, "ground_state": {"method": "r²SCAN", "program": "dft", "energy_above_hull_meV_per_atom": 91}, "notes_on_the_results": {"notes": ["By their coarse meshes of k-points, the list's energies can be several meV off.", "The polarisation is averaged over about 0.1 eV, and is negative since it favours the minority spin.", "This is the lowest state found from seven collinear starts. The list's distances and energies, per magnetic atom, are from rougher runs with fewer k-points, on the structure relaxed from parallel spins. With the two compared states relaxed and with the full k-points, the best other state lies 7.2 meV per magnetic atom higher. The atoms that count as magnetic here are half of the O.", "The ground state's Fermi level lies about 0.2 eV below a gap of about 2.2 eV, with 1 hole between them for every 19 atoms. It is a half-metal, with its gap in the majority spin."]}}